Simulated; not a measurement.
{"formula": "CoSn4", "space_group": "I4_1/acd", "property": "relaxed structure and formation energy", "method": {"name": "r²SCAN", "program": "dft", "known_error": "On magnetic metals in our tests, it missed measured formation enthalpies by 0.08 eV per atom and volumes by 2% on average. Its competing phases and elements may have used any of our builds. Put on one zero, their energies agreed within 0.13 meV per atom in nine of ten, but about one magnetic run in fifty ended in another state."}, "notes": ["A learned potential took the relaxation's first steps, and DFT finished it. No distortion of lower symmetry was looked for, except any that an order of spins or orbitals brings, so the crystal may be unstable against one.", "The values with spin–orbit coupling rest on a further run, with no atom moved and the spins started along c. All the others leave it out.", "The hull is built from a list of measured and predicted phases of these elements, in the same method. Most of those were relaxed by a learned potential and then loosely by DFT, which in a few left the potential's cell as it was.", "In our tests the cohesive energies of 22 transition metals missed by 0.4 eV per atom on average, and a compound carries its elements' errors in proportion.", "The states at the Fermi level are averaged over about 0.1 eV.", "The formation energy is relative to ferromagnetic fcc Co (lower in r²SCAN than its usual form) and grey Sn.", "r²SCAN puts the magnetic metals Cr, Fe and Co too low in energy beside many of their compounds, so one that has been made can seem unstable, most of all where that element is among its competing phases. In our tests, the formation energies of CoSb, Co₂P, Zr₂Co, HfCo₂, FeGe, FeSi and Cr₃Si lay about 0.1 to 0.2 eV per atom above measured ones, but those of Pt's alloys with Cr or Fe (CrPt₃, FePt, FePt₃ and Fe₃Pt) lay about as far below. r²SCAN puts grey tin, the reference for Sn, about 0.1 eV per atom too far below white tin, the metal (against the real difference in Mehl et al., arXiv:2010.07168). So a metal's formation energy can be about 0.1 eV too high for each Sn atom, as our fit to measured intermetallics also finds, with a wide scatter. That changes its energy above the hull only where elemental Sn is a competing phase."], "caution": "Some of these results are doubtful; see the notes after them.", "values": {"formation_energy_eV_per_atom": 0.085, "energy_above_hull_meV_per_atom": 85, "cohesive_energy_eV_per_atom": 3.47, "band_gap_eV": 0.0, "states_at_fermi_level_per_eV_per_atom": 0.37, "unenhanced_sommerfeld_coefficient_mJ_per_K2_per_mol_of_atoms": 0.87, "density_g_per_cm3": 7.95, "volume_Å3_per_atom": 22.29, "magnetic_order": "antiferromagnetic", "kind_of_order_is_decided_in_this_method": false, "net_moment_μB_per_formula_unit": 0.0, "formation_energy_with_spin_orbit_eV_per_atom": 0.088, "band_gap_with_spin_orbit_eV": 0.0, "states_at_fermi_level_with_spin_orbit_per_eV_per_atom": 0.37, "dimensions_of_bonding": 3, "is_polar": false, "nearest_neighbours_Å": {"Co–Sn": 2.67}, "neighbours": {"Co": "8 Sn (4 at 2.67 and 4 at 2.68 Å)", "Sn": "2 Co at 2.67 and 2.68 Å (110° apart) and 7 Sn at 2.98 to 3.42 Å"}, "lowest_mixture_of_other_formulas": [{"formula": "Sn", "share_of_atoms": 0.8}, {"formula": "Co", "share_of_atoms": 0.2}], "energy_above_that_mixture_meV_per_atom": 85}, "structure": {"origin_choice": 2, "cell": {"a": 6.179, "c": 23.357}, "sites": [["Co", "8b", 0, 0.25, 0.125], ["Sn", "32g", 0.1946, 0.0533, 0.3123]], "relaxed_in": "r²SCAN", "before_relaxation": {"source": "a guess, made by putting other elements into another crystal's structure, and relaxing or resizing it with learned potentials", "space_group": "I4_1/acd", "origin_choice": 2, "cell": {"a": 6.188, "c": 23.287}, "sites": [["Co", "8b", 0, 0.25, 0.125], ["Sn", "32g", 0.1924, 0.0556, 0.3123]]}}, "notes_on_the_results": {"notes": ["Another structure of this formula, one built by analogy in space group Ccce, lies 2 meV per atom above the crystal, which counts as a tie, and has nearly the same volume.", "The relaxed crystal is itself among the listed phases, one built by analogy with a form of RhSn₄.", "The magnetic order is undecided, since the lowest states are too close to rank with confidence. DFT often gives a metal weak moments that the real one lacks, so this one's may not be real."]}, "run_times": {"relaxation_and_ground_state": ["The learned potential PET-OMat, first guess at the structure, which DFT may not use (20 atoms): 8 s on 4 vCPUs (AMD EPYC).", "r²SCAN single point, 6 runs (20 atoms): from 17 s (64 k-points, light settings) to 57 s (64 k-points, spin-polarised, light settings) on 4 vCPUs (AMD EPYC), summing to 3.5 min.", "r²SCAN single point, 10 runs: from 13 s (20 atoms, 243 k-points) to 97 s (40 atoms, 128 k-points, spin-polarised) on 16 vCPUs (AMD EPYC), summing to 5.8 min.", "r²SCAN relaxation, 2 runs (20 atoms, 100 k-points, spin-polarised, 5 steps): 36 to 51 s each on 16 vCPUs (AMD EPYC).", "r²SCAN single point with band energies (40 atoms, 128 k-points, bands at 66 k-points, spin-polarised): 2.2 min on 16 vCPUs (AMD EPYC).", "r²SCAN single point with density of states (40 atoms, 36 k-points, 288-point k-mesh for the density of states, spin-polarised): 87 s on 16 vCPUs (AMD EPYC).", "r²SCAN+SOC single point with density of states (40 atoms, 36 k-points, 288-point k-mesh for the density of states): 9.0 min on 16 vCPUs (AMD EPYC).", "Together these used 5.5 vCPU-hours."]}}